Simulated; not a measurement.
{"formula": "YVO4", "space_group": "I4_1/amd", "property": "point defect", "of": {"defect": "V on Y's site"}, "method": {"name": "r²SCAN supercell at one k-point, searched from several starting structures in PBEsol, relaxed in VASP, given its energies by single points in our DFT code, corrected for its size, and set against HSE06's band edges, with VASP's changes of energy in a larger supercell of 96 atoms", "program": "VASP 6.6.1 for the supercells' structures, with our DFT code for their energies, our DFT code for the band edges and the permittivity, and pydefect 0.10.1 for the correction", "known_error": "This sort of defect wasn't checked systematically, but donors' levels deeper than 0.1 eV were 0.4 eV from measured ones on average, and anion vacancies' 0.6 eV; formation energies were 0.5 eV off for Schottky and Frenkel pairs, nearly all in halides, and a like calculation of neutral oxygen vacancies was 0.8 eV off; those tests had no larger supercell. All those tests but the oxygen vacancies' had VASP's energies for the supercells, and not our DFT code's. The cells weren't relaxed again in our DFT code, which would usually change the energies only slightly. A capture's relaxation and emission peak are more sensitive to that."}, "notes": ["Charges from +3 to −2 were calculated, in a supercell of 48 atoms whose images lie 9.5 Å apart. There, at one mean-value k-point, away from Γ, VASP relaxed 33 defect structures with PBEsol, and then, with r²SCAN, the best at each charge that the defect held. A relaxation stops, often at its first step in the second functional, once it is predicted to gain under 4 meV more in the first or 8 meV in the second, and that gain is counted. One that runs out of steps may have up to 50 meV left. The size correction (after Kumagai and Oba) uses a static permittivity of 9.3 to 14.9 by axis.", "Where V has a partly filled d or f shell, its levels are less sure, since r²SCAN misplaces such a shell.", "The remaining notes are on the crystal's structure and ground state.", "In our tests on thirteen oxides of pentavalent V, the gap in r²SCAN was from 13% narrower than the measured one to 30% wider, and more often wider."], "caution": "Some of these results are doubtful; see the notes after them.", "structure": {"origin_choice": 2, "cell": {"a": 7.129, "c": 6.284}, "sites": [["Y", "4a", 0, 0.75, 0.125], ["V", "4b", 0, 0.25, 0.375], ["O", "16h", 0, 0.066, 0.2014]], "relaxed_in": "r²SCAN", "starting_structure": "a measured one from the Crystallography Open Database"}, "values": {"host_band_gap_eV": 4.49, "stable_charges": [2, 1, 0, -1], "transition_levels": [{"charges": "+2/+1", "above_valence_band_eV": 1.57, "below_conduction_band_eV": 2.92}, {"charges": "+1/0", "above_valence_band_eV": 2.17, "below_conduction_band_eV": 2.32}, {"charges": "0/-1", "above_valence_band_eV": 3.8, "below_conduction_band_eV": 0.69}], "formation_energy_with_fermi_level_at_valence_band_top_eV": {"+3": null, "+2": -2.24, "+1": -0.68, "0": 1.49, "-1": 5.29}, "formation_energy_with_fermi_level_in_mid_gap_eV": 1.49, "growth_for_these_energies": {"favours_the_defect": "most", "chemical_potentials_from_elements_at_0_K_eV": {"V": -3.98, "Y": -7.99}, "in_equilibrium_with": ["solid V₉O₁₇", "solid V₆O₁₃ from the Materials Project"]}, "opposite_growth": {"chemical_potentials_from_elements_at_0_K_eV": {"V": -7.33, "Y": -8.03}, "in_equilibrium_with": ["O₂ gas at 1000 K and 1 bar", "solid Y₂O₃ from the Materials Project"], "adds_to_formation_energy_eV": 3.31}, "unpaired_electrons": {"+2": 0, "+1": 1, "0": 2, "-1": 3}, "capture_of_a_carrier": {"charge_before": 1, "captures": "electron", "zero_phonon_line_eV": 2.32, "relaxation_energy_eV": 0.79, "mean_phonon_energy_meV": 79, "huang_rhys_factor": 10.0, "classical_barrier_to_nonradiative_capture_eV": 0.75, "emission_peak_if_radiative_eV": 1.54, "emission_width_at_300_K_eV": 0.61}}, "ground_state": {"method": "r²SCAN", "program": "our DFT code", "energy_above_hull_meV_per_atom": 0, "magnetic_order": "none"}, "notes_on_the_results": {"notes": ["Aligned by the mean electrostatic potential, HSE06's valence-band top lies 0.69 eV below r²SCAN's, and its conduction-band bottom 0.50 eV above r²SCAN's, whose gap is 3.30 eV with the supercell's settings. Unless it is said below, a deep level stays put while those edges move, so its depth changes by that edge's shift.", "The formation energies and levels are from single points in our DFT code with r²SCAN, at the same k-point, on the structures that VASP relaxed: the perfect cell's and the defect's at charges of +3, +2, +1, 0, −1 and −2. The elements' energies are our DFT code's too, as the chemical potentials are. The structures, the spins, the orbitals that decide which states count, the changes in the larger supercell and the relaxation that follows a capture are VASP's. So are r²SCAN's own gap and band edges above, and the energy by which the perfect crystal traps a carrier, which therefore compares only roughly with the energies here.", "With r²SCAN, VASP also relaxed the states that are stable or nearly so in a larger supercell, of 96 atoms whose images lie 11.9 Å apart, and corrected them likewise. That changed their energies by +0.14 eV at +2, −0.02 eV at +1, −0.07 eV at 0 and +0.05 eV at −1. The results include those changes, while the structures, the relaxation that follows a capture and any other state's energy are the first cell's. Counting from the valence-band top, the first cell alone gave (+2/+1) at 1.72 eV; (+1/0) at 2.22 eV; (0/−1) at 3.69 eV. A still larger cell might move (+2/+1) and (0/−1) by up to as much again, either way.", "At a charge of +2, it has 6 O at 1.78 to 2.32 Å, where Y had 8 O at 2.30 to 2.43 Å (of which 2 O are now 2.74 to 2.85 Å away). At a charge of +1, with one unpaired electron and 83% of the atoms' spin on one V, it has 7 O at 1.86 to 2.27 Å, where Y had 8 O at 2.30 to 2.43 Å (of which 1 O is now 3.15 Å away), and lies 0.3 Å off the site. At a charge of 0, with two unpaired electrons and 90% of the atoms' spin on one V, it has 7 O at 2.00 to 2.28 Å, where Y had 8 O at 2.30 to 2.43 Å (of which 1 O is now 3.04 Å away). At a charge of −1, with three unpaired electrons and 80% of the atoms' spin on one V, it has 6 O at 2.10 to 2.34 Å, where Y had 8 O at 2.30 to 2.43 Å (of which 2 O are now 2.98 Å away), and lies 0.4 Å off the site.", "At a charge of +1 the defect can capture an electron from the conduction-band bottom, which frees 2.32 eV. The atoms then move, by 1.9 amu^½ Å in mass-weighted distance, and give 0.79 eV to phonons, so the emission peaks at 1.54 eV. Of that relaxation, 0.30 eV is the correction for the cell's size, mostly for the ions' polarisation beyond it. The motion and its forces are only those within the cell. By the forces that set off that motion, the phonons' mean energy is 79 meV, and so the Huang–Rhys factor is 10.0. That makes the band 0.59 eV wide at half its height in the cold, and 0.61 eV at 300 K. The two states' parabolas cross 0.75 eV up, which is the classical barrier to capture without light. Any error in HSE06's gap passes into these energies. Stiff modes rule the phonons' mean energy, so the Huang–Rhys factor is a lower bound. This isn't the light of a transition within V's own d or f shells, which wasn't calculated. The electron is taken from its band's edge, though by this method it first traps itself in this crystal, by 0.39 eV, which would lower the zero-phonon line by as much. In our tests in GaN, this method's emission peaks were 0.15 to 0.9 eV too low.", "These numbers aren't settled, and are only for information. With the Fermi level at the valence-band top, the formation energy came out at 12.14 eV at a charge of −2.", "O₂ is taken as no richer than at 1000 K and 1 bar, and all else is at 0 K. With the Fermi level near enough to the valence-band top its energy is below zero, so it would form until it had pushed the Fermi level back.", "At a charge of +3, where it isn't stable, the last carriers may be the band's own, which only so small a cell holds near the defect. Only the nearest neighbours are listed, so longer bonds may be left out. In such a compound of V, HSE06's gap may be too wide as well as too narrow, and the levels' depths err with it. The edges' error also passes into the formation energies of charged states, and of those with a shallow or localised carrier.", "At one or more charges, the potentials at the distant atoms, on which the correction for the supercell's size is aligned, disagree among themselves. So that correction is unusually uncertain there, and the values that it's likeliest to spoil aren't given.", "The remaining notes are on the crystal's structure and ground state.", "Only estimates put some other structures of this formula higher, so one may still be lower. They rest on stored DFT results in our DFT code's r²SCAN and our DFT code's r²SCAN+rVV10, shifted by a fit to the scale of our DFT code's r²SCAN. Only the shift depends on structures that a learned potential relaxed."]}, "run_times": {"this_property": ["Our DFT code, r²SCAN single point, 8 runs: from 3 s (12 atoms, 4×4×4 k-mesh) to 55 s (48 atoms, 1 k-point, spin-polarised, charged cell) on 4 vCPUs (Intel Xeon), summing to 3.9 min.", "Our DFT code, HSE06 single point with band energies (12 atoms, 32 k-points, bands at 1 k-point): 10 s on 16 vCPUs (AMD EPYC 9R45).", "Our DFT code, r²SCAN single point with band energies (12 atoms, 5×5×5 k-mesh, bands at 4 k-points): 7 s on 4 vCPUs (Intel Xeon 6975P-C).", "Our DFT code, r²SCAN DFPT Γ-point phonons, permittivity and Born charges with their ground state (12 atoms, 4×4×4 k-mesh, further k-points of its own for the field's response): 44 s on 4 vCPUs (Intel Xeon).", "pydefect, finite-size charge corrections, 35 runs: 2 to 4 s each on 4 vCPUs, summing to 84 s.", "Its runs, timed or not, include those on the perfect crystal, and any on an element, but not those behind its hull of competing phases."]}}